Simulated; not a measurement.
{"formula": "Sr3Au4Zn7", "space_group": "C2/m", "property": "optical response and colour of a metal", "method": {"name": "r²SCAN", "program": "dft", "known_error": "In our tests on 21 metals, its reflectance near 633 nm missed the measured one by 4 percentage points in the median, but by 19 to 28 in copper, TiN and AuAl₂, and in an earlier test by 38 in VN."}, "notes": ["The spectrum is that of independent particles, without local fields or spin–orbit coupling. The free electrons' damping isn't calculated, but taken as 0.1 eV. The transitions between bands are smeared by 0.1 eV, and their lifetimes, which would smooth peaks and dips, are left out.", "A reflectance is a flat surface's at normal incidence, and the colour is that of its mirror reflection in daylight. They and ε are means over polarisations. The film is free-standing and has that mean ε, and the sunlight is AM1.5G. The sphere is far smaller than the wavelength, and a value for a range is a mean over photon energy.", "r²SCAN puts the filled d bands of Au too high, so any transitions from them begin too low, in a true metal by some tenths of an eV.", "The lowest plasmon is taken as the first energy at which ε₁ rises through zero with an ε₂ under 2, or under 5 if that zero is sharp. The strongest peak of energy loss can lie far higher. Over 8 eV ε₁ often grazes zero, so the plasmon can be many eV wide, and another zero could have counted. Its energy hasn't been tested against measurement."], "structure": {"cell": {"a": 16.373, "b": 4.39, "c": 9.438, "beta": 121.21}, "sites": [["Sr", "2a", 0, 0, 0], ["Sr", "4i", 0.2937, 0, 0.3186], ["Au", "4i", 0.125, 0, 0.8305], ["Au", "4i", 0.3607, 0, 0.7345], ["Zn", "2c", 0, 0, 0.5], ["Zn", "4i", 0.1082, 0, 0.3859], ["Zn", "4i", 0.3221, 0, 0.9843], ["Zn", "4i", 0.4916, 0, 0.3162]], "relaxed_in": "r²SCAN", "starting_structure": "a calculated one from the Alexandria database"}, "values": {"unscreened_plasma_energy_of_free_electrons_eV": 4.25, "least_unscreened_plasma_energy_over_polarisations_eV": 3.62, "polarisation_of_plasmon_and_onset": "in the direction in which the crystal conducts best", "lowest_plasmon_eV": 9.88, "interband_onset_eV": null, "reflectance_percent": {"450 nm": 65, "550 nm": 65, "633 nm": 69, "650 nm": 70}, "permittivity_at_633_nm": {"ε1": -13, "ε2": 15}, "interband_ε2": {"0.5 eV": 97, "0.75 eV": 54, "1 eV": 45, "1.25 eV": 34, "1.5 eV": 26, "2 eV": 14, "3 eV": 6.7, "5 eV": 4.2}, "plasmonic_quality_−ε1/ε2_at_633_nm": 0.85, "colour_CIELAB": {"L*": 85, "a*": 2, "b*": 1, "C*": 2}, "sunlight_absorbed_by_an_opaque_piece_percent": 30, "daylight_through_a_10_nm_film_percent": 29, "width_of_hyperbolic_range_eV": 0.0, "absorption_of_a_small_sphere_in_water_um2_per_um3": {"400 to 700 nm": 21, "700 to 1350 nm": 3.9}, "mean_interband_ε2_from_800_to_2500_nm": 47}, "ground_state": {"method": "r²SCAN", "program": "dft", "energy_above_hull_meV_per_atom": 31, "magnetic_order": "none"}, "notes_on_the_results": {"notes": ["The free electrons' plasma energy is 4.25 eV (5.2 along b, 3.7 at 19° from c and 3.6 at 50° from a). The plasmon is given for light polarised in the direction in which the crystal conducts best. With the transitions between bands, the lowest plasmon lies at 9.88 eV, where that polarisation's ε₁ rises through zero and ε₂, with the free electrons' part, is 1.6.", "For light polarised in the direction in which the crystal conducts best, the ε₂ of the transitions between bands is already over 1 at 0.3 eV, the lowest energy that is looked at, so no onset is given. A clear window, in which it stays under 1 just above the plasmon, is looked for only where the plasmon lies under 5 eV.", "At 633 nm, depending on the polarisation, the reflectance runs from 64 to 73%, a contrast of 9 points.", "Between 0.5 and 5 eV, a small sphere of it in water absorbs with its most prominent peak at 4.16 eV, where its cross-section for each volume is 107 μm² per μm³ and ε is −3.0 + 3.4i for the polarisation that absorbs most. The sphere's plasmon needs ε₁ near −3.5 and a small ε₂.", "From 7.81 eV to 8 eV, the highest that is looked at, ε₁ is negative for one polarisation and positive for another. But to count as hyperbolic it has to be larger in size than ε₂ in both, and no such range is 0.05 eV wide. Within that stretch it comes nearest at 7.96 eV, where ε is −0.36 + 2.1i at 15° from a and 0.07 + 2.2i at 16° from c."]}, "run_times": {"this_property": ["r²SCAN single point with independent-particle optics (14 atoms, 225 k-points, 195 bands, k·p interpolation between the k-points): 76 s on 16 vCPUs (AMD EPYC)."]}}